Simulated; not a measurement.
{"formula": "ZnTiSb2O6", "space_group": "P1", "property": "infrared spectrum", "method": {"name": "r²SCAN, from the harmonic vibrations at Γ and the Born charges", "program": "dft", "known_error": "In our tests of r²SCAN on 200 measured infrared and Raman lines of 41 crystals, half of the frequencies were within 1.6% and nine in ten within 7%, soft ones worst, but no intensity was compared with a measurement."}, "notes": ["By symmetry, the optical modes are 27A, seen in both Raman and infrared spectra.", "Only a few kinds of bond are examined in naming a mode's motion, so it may also stretch others.", "The lines are at their harmonic, transverse frequencies. Stability away from Γ wasn't calculated. Intensities are areas, averaged over directions and for a mole of the formula as it's written. A relative one has the largest as 100. Only the main shares of the kinetic energy are given.", "The values leave out spin–orbit coupling.", "The remaining notes are on the crystal's structure and ground state.", "The gap in r²SCAN is typically 20 to 30% too narrow, by our tests."], "caution": "Some of these results are doubtful; see the notes after them.", "structure": {"cell": {"a": 5.383, "b": 5.403, "c": 5.868, "alpha": 116.13, "beta": 113.65, "gamma": 91.84}, "sites": [["Zn", "1a", 0, 0, 0], ["Ti", "1a", 0.4858, 0.4484, 0.9703], ["Sb", "1a", 0.3461, 0.7213, 0.5621], ["Sb", "1a", 0.8652, 0.3061, 0.5548], ["O", "1a", 0.1335, 0.2289, 0.8601], ["O", "1a", 0.1585, 0.258, 0.4075], ["O", "1a", 0.178, 0.6877, 0.8367], ["O", "1a", 0.6268, 0.1341, 0.8705], ["O", "1a", 0.6402, 0.6235, 0.3508], ["O", "1a", 0.6665, 0.6425, 0.8399]], "relaxed_in": "r²SCAN", "starting_structure": "a calculated one from the Alexandria database"}, "values": {"infrared_active_lines": 27, "strongest_line_cm-1": 514, "its_intensity_km_per_mol": 1254, "total_intensity_km_per_mol": 9919, "highest_polar_longitudinal_frequency_cm-1": 793, "lines": [{"frequency_cm-1": 69, "symmetry": "A", "relative_intensity": 24, "raman_active": true, "kinetic_energy": "Sb 56%, O 31%"}, {"frequency_cm-1": 94, "symmetry": "A", "relative_intensity": 4, "raman_active": true, "kinetic_energy": "Sb 74%"}, {"frequency_cm-1": 119, "symmetry": "A", "relative_intensity": 14, "raman_active": true, "kinetic_energy": "O 85%"}, {"frequency_cm-1": 120, "symmetry": "A", "relative_intensity": 9, "raman_active": true, "kinetic_energy": "Sb 48%, Zn 26%, O 16%"}, {"frequency_cm-1": 139, "symmetry": "A", "relative_intensity": 25, "raman_active": true, "kinetic_energy": "Sb 41%, O 27%, Zn 22%"}, {"frequency_cm-1": 168, "symmetry": "A", "relative_intensity": 14, "raman_active": true, "kinetic_energy": "Zn 48%, Sb 35%"}, {"frequency_cm-1": 176, "symmetry": "A", "relative_intensity": 12, "raman_active": true, "kinetic_energy": "Zn 40%, O 34%, Ti 16%"}, {"frequency_cm-1": 182, "symmetry": "A", "relative_intensity": 13, "raman_active": true, "kinetic_energy": "O 63%, Sb 24%"}, {"frequency_cm-1": 204, "symmetry": "A", "relative_intensity": 17, "raman_active": true, "kinetic_energy": "O 53%, Sb 26%, Zn 19%"}, {"frequency_cm-1": 233, "symmetry": "A", "relative_intensity": 23, "raman_active": true, "kinetic_energy": "O 47%, Sb 28%"}, {"frequency_cm-1": 240, "symmetry": "A", "relative_intensity": 47, "raman_active": true, "kinetic_energy": "O 44%, Zn 25%, Sb 23%"}, {"frequency_cm-1": 267, "symmetry": "A", "relative_intensity": 20, "raman_active": true, "kinetic_energy": "O 82%"}, {"frequency_cm-1": 282, "symmetry": "A", "relative_intensity": 42, "raman_active": true, "kinetic_energy": "O 69%"}, {"frequency_cm-1": 315, "symmetry": "A", "relative_intensity": 28, "raman_active": true, "kinetic_energy": "O 65%, Ti 17%"}, {"frequency_cm-1": 325, "symmetry": "A", "relative_intensity": 2, "raman_active": true, "kinetic_energy": "O 84%"}, {"frequency_cm-1": 365, "symmetry": "A", "relative_intensity": 54, "raman_active": true, "kinetic_energy": "O 78%"}, {"frequency_cm-1": 382, "symmetry": "A", "relative_intensity": 10, "raman_active": true, "kinetic_energy": "O 79%"}, {"frequency_cm-1": 391, "symmetry": "A", "relative_intensity": 69, "raman_active": true, "kinetic_energy": "O 72%, Ti 24%"}, {"frequency_cm-1": 430, "symmetry": "A", "relative_intensity": 15, "raman_active": true, "kinetic_energy": "O 84%"}, {"frequency_cm-1": 452, "symmetry": "A", "relative_intensity": 21, "raman_active": true, "kinetic_energy": "O 93%"}, {"frequency_cm-1": 514, "symmetry": "A", "relative_intensity": 100, "raman_active": true, "kinetic_energy": "O 79%, Ti 17%"}, {"frequency_cm-1": 517, "symmetry": "A", "relative_intensity": 21, "raman_active": true, "kinetic_energy": "O 89%"}, {"frequency_cm-1": 561, "symmetry": "A", "relative_intensity": 41, "raman_active": true, "kinetic_energy": "O 91%"}, {"frequency_cm-1": 589, "symmetry": "A", "relative_intensity": 28, "raman_active": true, "kinetic_energy": "O 90%"}, {"frequency_cm-1": 633, "symmetry": "A", "relative_intensity": 80, "raman_active": true, "kinetic_energy": "O 79%, Ti 21%", "motion": "stretches Ti–O"}, {"frequency_cm-1": 668, "symmetry": "A", "relative_intensity": 40, "raman_active": true, "kinetic_energy": "O 86%"}, {"frequency_cm-1": 757, "symmetry": "A", "relative_intensity": 19, "raman_active": true, "kinetic_energy": "O 92%", "motion": "stretches Ti–O"}]}, "ground_state": {"method": "r²SCAN", "program": "dft", "energy_above_hull_meV_per_atom": 77, "magnetic_order": "none"}, "notes_on_the_results": {"notes": ["The second strongest line, at 633 cm⁻¹, is 80% as strong as the strongest, so a small error could make them change places.", "The Born charges, as means over directions and each element's atoms, are 2.59 for Zn, 4.28 for Ti, 3.93 for Sb and −2.46 for O. A line's dipole needn't follow from the mean Born charges, since their principal values run from 2.43 to 5.26 for Sb and from −4.60 to −1.11 for O."]}, "run_times": {"this_property": ["r²SCAN DFPT Γ-point phonons, permittivity and Born charges with their ground state (10 atoms, 120 k-points, further k-points of its own for the field's response): 38 s on 16 vCPUs (AMD EPYC)."]}}